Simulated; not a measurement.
{"property": "capture of carriers at a defect's level", "host": "β-Si₃N₄", "formula": "Si3N4", "space_group": "P6_3/m", "defect": "Hf on a site of Si next to O on a site of N", "symbol": "Hf_Si–O_N", "level": "(-1/-2)", "lies_on": "site 1 of N's 2 kinds (3 Si at a mean 1.73 Å in the crystal)", "method": "Every value is calculated by DFT, and not measured, in our plane-wave PAW DFT code. Each is under its method's name: the screened hybrid HSE06; DD-r²SCAN, which is r²SCAN with a share of 1/ε∞ = 0.248 of unscreened exact exchange; the middle-range hybrid HISS; or plain r²SCAN, whose gap is too narrow. The cell has 168 sites, on r²SCAN's lattice, with one mean-value k-point and smooth cutoffs centred on 510 eV (HSE06 and HISS) and 540 eV (DD-r²SCAN and r²SCAN). Each charge's start came from a search of many sites, shapes and spins in r²SCAN and HSE06, on an earlier build. HSE06 relaxed those starts. To find two states that a downhill path joins, one charge's structure is then given the other charge and relaxed. Each method relaxed both states at those spins, and followed each along the line through the minima, with closed shells kept unpolarised. Lower electronic states were searched for at both minima's structures, and not at the other points. The points take a looser SCF tolerance than the default, which moved a test's energy by under 0.2 meV. Where the carrier leaves its orbital on the defect, the difference of the two curves is extended as a straight line. Levels have Kumagai and Oba's correction (Phys. Rev. B 89, 195205), and count from that method's own band edges. The ions beyond the cell are added, as a second vibration that a point charge displaces, to the relaxation energies, Huang–Rhys factors, light, barriers and cross-sections. Cross-sections follow Alkauskas, Yan and Van de Walle (Phys. Rev. B 90, 075202), on each method's anharmonic curves. All take HSE06's electron–phonon coupling with the bands within 26 meV of the edge, uncorrected for the cell's charge, and a point charge's Sommerfeld factor at HSE06's harmonic mean mass. That analysis is by our own code. There is no spin–orbit coupling, dispersion term, vibrational entropy or narrowing of the gap by vibrations.", "lab_check": {"result": "This kind missed most of the marks that were set before it was compared with measurements. Only its levels passed. The figures are HSE06's, mostly for Si, Ge and GaN, and no gate oxide or silicon nitride was checked.", "levels": "Passed in HSE06 and DD-r²SCAN, and missed in the other two. 55 of 57 were found, and missed by 0.13 eV on average (10% of the gap), and by up to 0.67. DD-r²SCAN's missed by 0.13, HISS's by 0.18 and r²SCAN's by 0.28. Differences within a host missed by 0.14 eV, which is 90% of their mean size, though those over 0.2 eV had the right sign in 93% of pairs. The only three in oxides (Ga₂O₃ and ZnO) were all about 0.4 eV too shallow (34 to 71% of their depth). HSE06's gaps of GaN and AlN are 8% too narrow, and the other hybrids' 5 to 16% too wide. Oxides' gaps may be further off.", "relaxation_energies": "Missed. 20 were too large by 0.17 eV on average (53% of the measured mean), as an offset and not a factor, and the other hybrids' were larger still. In GaN about 0.07 eV of that comes from how the measured ones are defined. Changes within a host were good to 28%, and those over 0.1 eV had the right sign in 96% of pairs. Ten phonon energies were 37% too low, largely as they leave out the ions beyond the cell.", "light": "Missed. All 16 energies were too low, by 0.45 eV on average (17%; DD-r²SCAN's missed by 12% and HISS's by 11%) and by up to 1.3 in ZnO, though changes over 0.2 eV within a host all had the right sign. Ten widths in GaN were within 11% on average, but their order was unreliable.", "cross_sections": "Missed badly. 30 of 44 got a value. The 16 that release under three times their relaxation energy were off by a median factor of 10, and by up to 10⁵. The other 14 were off by a median factor of about 6,000, and by up to 10¹⁰ or more, nearly all too low, as were all 7 at attractive centres.", "barriers": "Missed. The cross-sections' own had a value for only 11, which missed by 0.02 eV on average, or as much as their size. Of the 16 classical barriers on the curves, 8 were under 0.1 eV, and the rest were 0.12 to 2.3 eV. So a high barrier or a small cross-section here doesn't show that the real capture is slow."}, "known_error": "A random sample, of 69 levels of 25 defects, was repeated in HSE06 in a cell about twice as large, at one k-point. In gaps over 2 eV the levels moved by 0.3% of the gap on average, the relaxation energies by 1.5% of their mean and the barriers by 5% of theirs. In narrower gaps those were 1.3%, 7% and 27%, the last mostly in a few cases. Cross-sections typically moved under twofold, but at worst by over 10⁵ (in Ge). By the later, fuller set of those repeats, about one in nine distances between the minima, and one in seven Huang–Rhys factors, moved by 10% or more. Searching 26 crossings in all coordinates changed their barriers by about 20% of their mean, and lowered 5 by over 0.1 eV. In a small cell, VASP's HSE06 repeated 172 sums of the two relaxation energies to 0.3% of their mean in the wider gaps, and to 0.5% in the narrower. In one more it ended in another electronic state, and was 55% higher. A barrier that rests on an extended curve is rough. Searching 61 defects again, with three times the random moves, found a lower state at 7 of their 183 stable charges (4%).", "definitions": "Q is the mass-weighted distance along the straight line from the higher charge's minimum (x = 0) to the lower's (x = 1). A charge's relaxation energy is its energy at the other's structure above its own minimum. Its phonon energy is from the cell's curvature along Q about that minimum, and its Huang–Rhys factor counts the phonons in its relaxation. A barrier on the curves is the least classical energy at which the two states meet, with the carrier at its band's edge. Tunnelling or a crossing off the line can make a real activation energy far lower, and a repulsive centre's field adds to it. Marcus's is (released − λ)²/4λ, for the mean relaxation energy λ, where the two are within twofold. A capture is inverted if it releases more than the final charge's relaxation energy. Light's energies are vertical ones, between the level and that band's edge. They're given where they lie in the gap and both charges keep the carrier on the defect, and don't show that it glows. A width is at half height, for a Gaussian. It takes one vibration along the line for all those in the cell, and so is narrower than they would give wherever soft and stiff ones both take part. A cross-section is for direct capture by many phonons alone, into one final structure, and is the coefficient over √(3kT/m), with the density-of-states mass. It leaves out capture through excited or hydrogen-like states, other vibrations, Auger capture and light, so a real one can be far larger. The carrier is taken to be in its band, though many oxides trap holes by themselves. A host's atom between the sites, with an empty site beside it, has sometimes just swung aside by about 1 Å, with its bonds whole. A small v is a vacancy.", "notes_with_values_in_HSE06_unless_they_name_another_method": ["Some of these results are doubtful; see the notes after them."], "band_gap_eV": {"HSE06": 5.77, "DD-r²SCAN": 6.95, "HISS": 6.62, "r²SCAN": 4.99}, "level_above_valence_band_eV": {"HSE06": 4.88, "DD-r²SCAN": 5.4, "HISS": 5.41, "r²SCAN": 4.25}, "distance_between_the_minima_u½Å": {"HSE06": 1.6, "DD-r²SCAN": 1.74, "HISS": 1.68, "r²SCAN": 1.66}, "longest_move_of_an_atom_Å": {"HSE06": 0.1, "DD-r²SCAN": 0.11, "HISS": 0.11, "r²SCAN": 0.11}, "part_of_each_relaxation_energy_from_ions_beyond_the_cell_eV": 0.21, "states": [{"charge": -1, "net_spin_μB": 0, "structure_in_HSE06": "One Si lies between the sites, with 1 O at 1.56 Å and 3 N at 1.76 to 1.78 Å. One Hf lies 0.53 Å from a 4-fold site of Si, with 4 N at 2.03 to 2.49 Å. One O lies between the sites, with 1 Si at 1.56 Å. A 4-fold site of Si is empty, 1.21 Å from the Si, 2.47 Å from the Hf and 2.76 Å from the O. A 3-fold site of N is empty, 2.93 Å from the Si, 1.28 Å from the Hf and 4.45 Å from the O. The two empty sites are 1.73 Å apart.", "relaxation_energy_eV": {"HSE06": 0.61, "DD-r²SCAN": 0.65, "HISS": 0.65, "r²SCAN": 0.61}, "phonon_energy_meV": {"HSE06": 37, "DD-r²SCAN": 36, "HISS": 37, "r²SCAN": 36}, "Huang_Rhys_factor": {"HSE06": 13.0, "DD-r²SCAN": 14.0, "HISS": 14.0, "r²SCAN": 13.0}}, {"charge": -2, "net_spin_μB": 1, "structure_in_HSE06": "One Si lies between the sites, with 1 O at 1.56 Å and 3 N at 1.76 to 1.77 Å. One Hf lies 0.63 Å from a 4-fold site of Si, with 4 N at 2.07 to 2.44 Å and 1 Si at 2.63 Å. One O lies between the sites, with 1 Si at 1.56 Å. A 4-fold site of Si is empty, 1.15 Å from the Si, 2.37 Å from the Hf and 2.71 Å from the O. A 3-fold site of N is empty, 2.87 Å from the Si, 1.23 Å from the Hf and 4.41 Å from the O. The two empty sites are 1.73 Å apart.", "relaxation_energy_eV": {"HSE06": 0.59, "DD-r²SCAN": 0.64, "HISS": 0.64, "r²SCAN": 0.58}, "phonon_energy_meV": {"HSE06": 35, "DD-r²SCAN": 34, "HISS": 35, "r²SCAN": 33}, "Huang_Rhys_factor": {"HSE06": 12.0, "DD-r²SCAN": 14.0, "HISS": 14.0, "r²SCAN": 13.0}}], "electron_capture": {"reaction": "Hf_Si–O_N(-1) + e⁻ → Hf_Si–O_N(-2)", "centre": "repulsive", "energy_released_eV": {"HSE06": 0.89, "DD-r²SCAN": 1.55, "HISS": 1.21, "r²SCAN": 0.74}, "barrier_on_the_curves_eV": {"HSE06": 0.04, "r²SCAN": 0.01}, "Marcus's_barrier_eV": {"HSE06": 0.04, "DD-r²SCAN": 0.32, "HISS": 0.13, "r²SCAN": 0.01}, "emitted_light_eV": {"HSE06": 0.3, "DD-r²SCAN": 0.91, "HISS": 0.57, "r²SCAN": 0.16}, "its_width_at_0_K_eV": {"DD-r²SCAN": 0.48}, "absorbed_light_that_frees_the_carrier_eV": {"HSE06": 1.5, "DD-r²SCAN": 2.2, "HISS": 1.86, "r²SCAN": 1.35}, "doubts_on_the_cross_section": "With the coupling at Hf_Si–O_N(-1) instead, HSE06 gives 9.3e-19 cm².", "direct_multiphonon_cross_section_at_300_K_cm²": {"HSE06": 3.2e-17, "DD-r²SCAN": 3.1e-19, "HISS": 6.4e-18, "r²SCAN": 6.1e-17}, "its_range_among_the_hybrids_in_decades": 2.0, "in_HSE06": {"coupling_eV_per_u½Å": 0.079, "coupling_taken_at": "Hf_Si–O_N(-2)", "Sommerfeld_factor_at_300_K": 0.0019, "coefficient_at_300_K_cm³_per_s": 4.5e-10, "cross_section_cm²": {"150 K": 4.3e-18, "450 K": 8.5e-17}, "its_activation_energy_near_300_K_eV": 0.07}}, "hole_capture": {"reaction": "Hf_Si–O_N(-2) + h⁺ → Hf_Si–O_N(-1)", "centre": "attractive", "energy_released_eV": {"HSE06": 4.88, "DD-r²SCAN": 5.4, "HISS": 5.41, "r²SCAN": 4.25}, "barrier_on_the_curves_eV": {"HSE06": "over 2.5", "DD-r²SCAN": "over 2.5", "HISS": "over 2.5", "r²SCAN": "over 2.5"}, "Marcus's_barrier_eV": {"HSE06": "over 2.5", "DD-r²SCAN": "over 2.5", "HISS": "over 2.5", "r²SCAN": "over 2.5"}, "emitted_light_eV": {"HSE06": 4.27, "DD-r²SCAN": 4.75, "HISS": 4.76, "r²SCAN": 3.63}, "its_width_at_0_K_eV": {"HSE06": 0.48, "DD-r²SCAN": 0.48, "HISS": 0.49, "r²SCAN": 0.48}, "absorbed_light_that_frees_the_carrier_eV": {"HSE06": 5.47, "DD-r²SCAN": 6.04, "HISS": 6.05, "r²SCAN": 4.83}, "doubts_on_the_cross_section": "In HSE06 the capture releases over three times its relaxation energy, where one vibration gives far too little, and other routes usually take over. An attractive centre often captures much faster through its hydrogen-like states.", "direct_multiphonon_cross_section_at_300_K_cm²": {"HSE06": "under 1e-24", "DD-r²SCAN": "under 1e-24", "HISS": "under 1e-24", "r²SCAN": "under 1e-24"}, "in_HSE06": {"coupling_eV_per_u½Å": 0.0065, "coupling_taken_at": "Hf_Si–O_N(-1)", "Sommerfeld_factor_at_300_K": 41.0}}, "agreement_between_methods": {"the_level_lies": {"in the gap's upper half": "HSE06, DD-r²SCAN, HISS and r²SCAN"}, "the_lower_barrier_on_the_curves_is": {"the electron's": "HSE06, DD-r²SCAN, HISS and r²SCAN"}, "the_electron's_capture_is": {"inverted": "HSE06, DD-r²SCAN, HISS and r²SCAN"}, "the_hole's_capture_is": {"inverted": "HSE06, DD-r²SCAN, HISS and r²SCAN"}, "range_of_λ_among_the_hybrids_as_percent_of_its_mean": 7}, "atoms_in_HSE06": {"orbital_that_takes_the_carrier": "By Löwdin's projections at x = 0.5 and one k-point, which can make like atoms differ, it has 68% on Hf1 (mostly d), and 1% on the half of the atoms that is furthest from the defect.", "bonds_and_near_distances_that_change_most_Å_from_-1_to_-2": ["N6–Hf1 2.108 → 2.234", "N1–Hf1 2.489 → 2.441", "N4–Hf1 2.029 → 2.067", "N5–Hf1 2.029 → 2.066", "N6–Si3 1.720 → 1.689", "Si2–N7 1.766 → 1.797"], "columns": "atom | place at x = 0, in Å from the defect's middle | move to x = 1, in Å | moments at x = 0 and 1, in μB | Bader charges likewise", "nearest_atoms": ["Si1 | 0.82 -0.91 0.00 | -0.05 0.04 0.00 | 0.00 0.05 | 3.19 3.18", "Hf1 | -1.25 1.92 0.00 | 0.07 -0.07 0.00 | 0.00 0.56 | 2.35 2.00", "O1 | 2.31 -1.37 0.00 | -0.07 -0.04 0.00 | 0.00 0.00 | -1.61 -1.61", "Si2 | -3.17 0.03 0.00 | 0.06 0.04 0.00 | 0.00 0.07 | 1.90 1.79", "N1 | 1.01 0.86 0.00 | 0.05 0.01 0.00 | 0.00 0.03 | -2.37 -2.42", "N2 | -0.10 -1.35 -1.43 | -0.01 -0.01 -0.02 | 0.00 0.02 | -2.40 -2.41", "N3 | -0.10 -1.35 1.44 | -0.01 -0.01 0.02 | 0.00 0.02 | -2.40 -2.41", "N4 | -0.51 2.92 1.60 | 0.00 0.00 0.03 | 0.00 0.01 | -2.21 -2.25", "N5 | -0.51 2.92 -1.60 | 0.01 0.00 -0.03 | 0.00 0.01 | -2.21 -2.25", "N6 | -3.02 3.06 0.00 | -0.01 0.05 0.00 | 0.00 0.03 | -2.22 -2.28", "N7 | -3.08 -1.73 -0.01 | -0.01 0.00 0.00 | 0.00 0.01 | -2.39 -2.39", "Si3 | -3.82 3.55 1.44 | 0.01 0.01 -0.02 | 0.00 0.01 | 3.18 3.18"]}, "curves_in_HSE06": {"columns": "x | Q in u½Å | the cell's energy in eV above its own minimum, of Hf_Si–O_N(-1) | of Hf_Si–O_N(-2). Brackets mark a point that the curve leaves out, as one charge's electrons are changing their state there or before it, and a dash one that wasn't obtained.", "points": ["-2.38 | -3.82 | 2.618 | –", "-1.78 | -2.85 | 1.413 | (2.910)", "-1.18 | -1.90 | 0.610 | 1.825", "-0.58 | -0.94 | 0.145 | 0.963", "0.00 | 0.00 | 0.000 | 0.382", "0.25 | 0.40 | 0.026 | 0.214", "0.50 | 0.80 | 0.102 | 0.095", "0.75 | 1.20 | 0.228 | 0.024", "1.00 | 1.60 | 0.403 | 0.000", "1.61 | 2.58 | 1.025 | 0.138", "2.27 | 3.64 | 2.011 | 0.597", "2.95 | 4.73 | 3.355 | 1.398", "3.66 | 5.87 | 5.125 | 2.599"]}, "host_crystal": {"primitive_cell_Å": ["0.0000 0.0000 -2.9061", "3.8027 -6.5865 0.0000", "-7.6055 0.0000 0.0000"], "supercell_matrix": [[0, 2, 1], [0, 1, -1], [-4, -1, 0]], "nearest_image_Å": 13.2, "means_over_directions_in_r²SCAN": {"optical_permittivity": 4.02, "static_permittivity": 7.75, "mean_longitudinal_optical_phonon_meV": 130}, "masses_of_one_band_and_valley_in_HSE06": {"electron": {"density_of_states": 0.71, "harmonic_mean": 0.47}, "hole": {"density_of_states": 1.0, "harmonic_mean": 0.96}}}, "notes_on_the_results": {"notes_with_values_in_HSE06_unless_they_name_another_method": ["This Hf_Si–O_N(-1) lies 0.32 eV above the lowest that was found at that charge, and so is metastable. The level between the two charges' lowest states is at 5.20 eV from the valence band's edge.", "In Hf_Si–O_N(-1), O has left its site.", "In Hf_Si–O_N(-2), O has left its site.", "Hf_Si–O_N(-2) is never the lowest charge (a negative U), by at least 0.80 eV: -1 and -3 are equal at 4.41 eV from the valence band's edge, though their lowest states and its own aren't all on one kind of site."]}, "run_times": ["HSE06 relaxation and search for lower electronic states in our DFT code, 4 runs (168 atoms): 18 to 38 s each on one H100.", "HSE06 in our DFT code: both charges' relaxations, the points of both curves, and the searches for lower electronic states (168 atoms): 140 s on one H100.", "HSE06 relaxation of the perfect supercell, and band edges in the primitive cell, in our DFT code (168 atoms): 12 s on one H200.", "HSE06 electron–phonon couplings with the band edges in our DFT code (168 atoms): 111 s on one H100.", "DD-r²SCAN in our DFT code: both charges' relaxations, the points of both curves, and the searches for lower electronic states (168 atoms): 191 s on one H100.", "DD-r²SCAN relaxation of the perfect supercell, and band edges in the primitive cell, in our DFT code (168 atoms): 16 s on one H200.", "HISS in our DFT code: both charges' relaxations, the points of both curves, and the searches for lower electronic states (168 atoms): 205 s on one H100.", "HISS relaxation of the perfect supercell, and band edges in the primitive cell, in our DFT code (168 atoms): 27 s on one H200.", "r²SCAN in our DFT code: both charges' relaxations, the points of both curves, and the searches for lower electronic states (168 atoms): 546 s on 32 vCPUs (AMD EPYC 9755).", "r²SCAN relaxation of the perfect supercell, and band edges in the primitive cell, in our DFT code (168 atoms): 9 s on 32 vCPUs (AMD EPYC)."]}